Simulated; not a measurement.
{"formula": "Zn2TeSe", "space_group": "I-42d", "property": "vacancy", "of": {"defect": "Se vacancy", "charge": 0}, "method": {"name": "r²SCAN+rVV10 supercell, relaxed in a fixed cell", "program": "dft", "known_error": "In 25 pure metals the vacancy's energy was 0.3 eV from the measured one on average and up to 1.1 eV off, and five vacancies other than O's in compounds with a gap were 0.2 to 1.1 eV too low; no alloy or metallic compound was checked, and of magnetic compounds only two oxides, whose O vacancies were 0.3 and 0.9 eV too high."}, "notes": ["It is in a supercell of 64 atoms that repeats every 11.7 Å.", "In the compound the chemical potential of Se is at most its element's, and wherever it is lower, the vacancy costs less by as much.", "Only the neutral defect was calculated, though in a crystal with a gap a charged one may cost less.", "The values leave out spin–orbit coupling.", "The remaining notes are on the crystal's structure and ground state.", "The gap in r²SCAN+rVV10 is typically 20 to 30% too narrow, by our tests.", "With spin–orbit coupling a gap in r²SCAN+rVV10 is usually too narrow, so it needn't be nearer the real one than the gap without."], "structure": {"cell": {"a": 5.861, "c": 11.712}, "sites": [["Zn", "8d", 0.274, 0.25, 0.125], ["Te", "4a", 0, 0, 0], ["Se", "4b", 0, 0, 0.5]], "relaxed_in": "r²SCAN+rVV10", "starting_structure": "a calculated one from the Alexandria database"}, "values": {"formation_energy_with_its_atom_put_in_its_element_eV": 3.91, "the_same_with_no_atom_moved_eV": 4.6, "element_as": "trigonal Se (space group P3_121)", "change_of_net_moment_muB": 0.0}, "ground_state": {"method": "r²SCAN+rVV10", "program": "dft", "energy_above_hull_meV_per_atom": 14, "magnetic_order": "none"}, "notes_on_the_results": {"notes": ["Relaxing moves the nearest atoms: 4 Zn by between 0.61 Å inwards and 0.59 Å outwards. The distances that shorten by 0.4 Å or more, to under 3.6 Å, are 1 Zn–Zn from 3.95 to 2.81 Å and 2 Zn–Zn from 4.05 to 2.93 Å.", "The crystal's gap in r²SCAN+rVV10 is 1.77 eV, and the vacancy leaves no level deep in it, and no free electrons or holes. Its filled levels lie in the valence band or near it, so any electrons that it frees lie that low, which doesn't rule out a deep donor.", "A learned potential (PET-OMat) gave DFT its first guess. It also pushed the atoms around this vacancy to look for other minima, and the lowest that it reached in that way led DFT to the form that counts. Such a search can miss a still lower one. Also relaxed: the same site from its first guess, 0.18 eV higher (its largest move is Zn's 0.43 Å and its shortest new contact is Zn–Zn at 3.22 Å).", "The remaining notes are on the crystal's structure and ground state.", "An estimate puts this formula's other structure higher. It rests on a stored DFT result in the DFT code's r²SCAN, shifted by a fit to the scale of the DFT code's r²SCAN+rVV10. Only the shift depends on a structure that a learned potential relaxed."]}, "run_times": {"this_property": ["The learned potential PET-OMat, relaxations of a supercell with a vacancy (63 atoms, 1 defect position): 56 s on 16 vCPUs (AMD EPYC).", "r²SCAN+rVV10 relaxation in a fixed cell, 4 runs (9 k-points): from 52 s (63 atoms, 5 steps) to 85 s (64 atoms, 5 steps) on 16 vCPUs (AMD EPYC), summing to 4.5 min.", "r²SCAN+rVV10 single point, 8 runs (63 atoms): from 27 s (9 k-points) to 86 s (9 k-points, spin-polarised) on 16 vCPUs (AMD EPYC), summing to 8.3 min.", "r²SCAN+rVV10 single point, 2 runs (8 atoms): 11 s (72 k-points) and 14 s (128 k-points) on 4 vCPUs (AMD EPYC).", "Together these used 3.7 vCPU-hours.", "Its runs, timed or not, include those on the perfect crystal, but not any shared ones behind its element's energy."]}}